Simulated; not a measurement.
{"formula": "Tl5FeBr8", "space_group": "I-4", "property": "magnetic ground state among collinear orders", "method": {"name": "r²SCAN+U+rVV10 (U = 2.5 eV on Fe)", "program": "dft", "known_error": "On oxides and halides with a U in our tests, it told rightly whether a magnet has a net moment or is an antiferromagnet in 158 of 184, missed measured ordered moments by 0.3 μB on average, and gave an order to 10 of 11 that really have none. Its competing phases and elements may have used any of our builds. Put on one zero, their energies agreed within 0.13 meV per atom in nine of ten, but about one magnetic run in fifty ended in another state."}, "notes": ["The moments are spins alone, and a site's is that within a sphere whose radius is about 0.4 of its atom's shortest bond.", "A label such as Br1 counts that element's sites, in the structure's order.", "The values with spin–orbit coupling rest on a further run, with no atom moved and the spins started along c. All the others leave it out.", "In our tests on five chlorides and bromides, the gap in r²SCAN with a U was up to 1.5 eV too narrow."], "caution": "Some of these results are doubtful; see the notes after them.", "structure": {"cell": {"a": 11.368, "c": 8.699}, "sites": [["Tl", "2a", 0, 0, 0], ["Tl", "8g", 0.2296, 0.2509, 0.8708], ["Fe", "2c", 0, 0.5, 0.25], ["Br", "8g", 0.0283, 0.6783, 0.3865], ["Br", "8g", 0.0403, 0.7477, 0.8586]], "relaxed_in": "r²SCAN+U+rVV10 (U = 2.5 eV on Fe)", "starting_structure": "a calculated one from the Alexandria database"}, "values": {"magnetic_order": "antiferromagnetic", "kind_of_order_is_decided_in_this_method": true, "net_moment_μB_per_formula_unit": 0.0, "site_moments_μB": {"Fe": [3.89, -3.89], "Br1": [0.13, -0.13]}, "with_spin_orbit": {"sizes_of_spin_moments_μB": {"Fe": 3.88}}, "without_it_on_the_same_k_points": {"sizes_of_spin_moments_μB": {"Fe": 3.89}}, "list_of_orders": [{"order": "the ground state's order (spins opposed in none of the Fe–Fe pairs at 8.70 Å and all at 9.14 Å)", "energy_meV_per_magnetic_atom": -5.9}, {"order": "spins opposed in none of the Fe–Fe pairs at 8.70 Å and half at 9.14 Å", "energy_meV_per_magnetic_atom": -3.2}, {"order": "spins opposed in all of the Fe–Fe pairs at 8.70 Å and half at 9.14 Å", "energy_meV_per_magnetic_atom": -3.1}, {"order": "parallel spins", "energy_meV_per_magnetic_atom": 0}]}, "ground_state": {"method": "r²SCAN+U+rVV10", "program": "dft", "energy_above_hull_meV_per_atom": 141}, "notes_on_the_results": {"notes": ["By their coarse meshes of k-points, the list's energies can be several meV off.", "Spins are parallel out to 8.70 Å, and opposed in all of the Fe–Fe pairs at 9.14 Å and in none at 11.37 Å. The spins form alternating (100) layers, 5.7 Å apart. With its spins parallel, the net moment is 5.00 μB per formula unit, which counts the spin outside the spheres too.", "This is the lowest state found from eight collinear starts. The list's distances and energies, per Fe, are from rougher runs with fewer k-points, on the structure relaxed from parallel spins. With the full k-points, and relaxed only where that promised a gain, this state lies 5.9 meV per Fe below parallel spins. Relaxing this order promised next to no gain, so its structure is the one to which the parallel start relaxed. The list leaves out the state without moments, which lies at +3751."]}}